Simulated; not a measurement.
{"material": "amorphous SiO₂/largely crystalline HfO₂ with an oxide layer of 75% Li and 25% Ga", "family": "dipole layers between amorphous silica and largely crystalline hafnia", "design": {"dopant": "Li", "codopant": "Ga", "share": 25}, "added_cations_1e14_per_cm2": {"Ga": 1.81, "Li": 5.44}, "method": "Learned potentials made this structure. NEP89 quenched the two films, and PET-MAD relaxed them, and then, with every mass set to 25 u, melted the middle of the stack at 5000 K, held it at 3200 K for 4.5 ps, cooled it to 1400 K in 9 ps and then to 100 K, and relaxed it. r²SCAN at 500 eV (PAW, Γ point, dipole correction) then relaxed it for up to 12 steps, towards 0.12 eV/Å. Atoms tagged 0 stayed where the potentials put them, and those tagged 2 moved as one body. The undoped stacks' and crystalline oxides' values were calculated beforehand in the DFT code, with the same PAW files. A threshold shift is the vacuum step of a blank, which is the same stack with a layer of HfO₂, less this stack's.", "check_against_measurements": "This method missed its check: for six elements, differences between mean shifts were 0.32 V off, where 0.25 was allowed and predicting no change gives 0.44. That supports a large change's direction, and not its size. The other quantities are unchecked. No measured shift was compared for Ga. No measured shift was compared for Li.", "limits": "There is no silicon channel, gate metal or fixed charge, and the layer was put at the interface by hand. The potentials have no explicit long-range electrostatics. PET-MAD's energies favour large dipoles more than r²SCAN's do, so it probably exaggerates differences between layers. The slab's free faces can set its gap. The melt's height is fixed by an assumed volume for each oxide, which the added thickness mostly repeats.", "note": "This is one small glass. Its step scatters from glass to glass by 0.6 to 1.2 V, depending on the layer, so only the mean of many is a prediction. A state's shares are as the DFT code divides it among the atoms, and another division would give other shares.", "zero_of_the_shifts": "The blank only adds HfO₂ to HfO₂, which should shift nothing, yet its vacuum step lies 0.26 ± 0.05 V from that of the stack with no layer, for an unknown cause. So the zero of these shifts is unsure by about that much, and those from the blank were mostly more negative than the measured ones.", "threshold_shift_of_all_cells_V": {"mean": -0.715, "standard_error": 0.075, "cells": 126, "mean_from_the_stack_with_no_layer": -0.449}, "r2SCAN": {"vacuum_step_hafnia_less_silica_eV": -0.447, "slab_gap_eV": 3.599, "highest_filled_state_shares": {"O": 0.96, "Si": 0.0, "Hf": 0.04, "Li": 0.0, "Ga": 0.0}, "lowest_empty_state_shares": {"O": 0.43, "Si": 0.01, "Hf": 0.54, "Li": 0.01, "Ga": 0.01}, "threshold_shift_V": -0.469, "largest_force_left_eV_per_angstrom": 0.075, "dopants": {"Ga": {"effective_coordination_number": 4.06, "oxygen_bond_angstrom": 1.851, "share_of_its_oxygens_on_Si": 0.22, "share_of_its_oxygens_on_Hf": 0.78}, "Li": {"effective_coordination_number": 2.55, "oxygen_bond_angstrom": 1.925, "share_of_its_oxygens_on_Si": 0.53, "share_of_its_oxygens_on_Hf": 0.53}}, "Si_O_Si_bridges": 40, "oxygens_on_one_Si": 16, "O_O_bonds": 0}, "structure_from_the_learned_potentials": {"cell_angstrom": [10.5, 10.5, 28.0], "elements": "O O O O O O O O O O Si O O Si O Si O Si Si Si O O Si O Si Si O O O O O O O O O Si Si Si Si O O O O Si Si Si Si O O O O O O Si O Si Si Si O Si Si O O O Si O O O O O O O O O Hf O O Hf O O O O Hf Hf O Hf Hf O O O O O O O Hf Hf Hf O O O Hf O O O O Hf O O O O O Hf Hf O O O O Hf O O O Hf Hf O O Hf Hf O O O Hf O Hf O O Hf Hf O Hf O Hf O O O O O O O Li Ga O O Ga Li Li Li Li Li", "tags": "11111101011001100110110011000111111010000000110010101101010001010100000021221212222211112112111112211221111222121222221121212211222221111121221111111111111111", "positions_angstrom": [[10.346, 3.429, 13.033], [2.334, 3.9, 13.507], [10.301, 8.664, 12.669], [0.781, 0.429, 10.343], [9.551, 5.147, 11.243], [7.91, 3.031, 12.01], [4.453, 9.65, 6.813], [8.437, 9.424, 14.635], [8.537, 1.467, 6.364], [8.45, 7.291, 10.297], [1.295, 2.721, 13.082], [7.376, 3.233, 5.051], [0.946, 4.693, 7.053], [4.176, 1.202, 15.608], [6.035, 0.402, 10.751], [6.876, 3.673, 8.974], [5.668, 2.308, 6.576], [7.602, 8.589, 10.727], [0.91, 2.071, 10.246], [7.638, 4.477, 6.092], [7.403, 4.804, 9.975], [7.056, 2.129, 9.359], [7.037, 1.801, 5.836], [3.736, 7.984, 8.872], [0.318, 1.334, 15.478], [10.056, 10.159, 9.577], [4.227, 7.091, 6.465], [0.634, 2.072, 6.644], [2.06, 8.692, 6.946], [1.111, 6.39, 14.418], [4.072, 2.515, 14.692], [4.494, 6.306, 10.815], [8.634, 9.858, 10.332], [9.916, 2.654, 10.547], [8.51, 8.123, 18.121], [10.15, 5.696, 7.076], [10.125, 6.409, 15.075], [1.544, 3.213, 7.382], [5.978, 0.838, 9.223], [6.539, 0.26, 5.459], [0.088, 8.867, 8.778], [5.784, 6.479, 8.441], [7.687, 3.846, 7.59], [4.573, 2.698, 7.702], [3.944, 3.746, 13.664], [4.989, 7.244, 9.673], [0.469, 8.68, 7.196], [9.09, 5.178, 5.951], [6.116, 8.371, 10.167], [5.279, 3.87, 8.616], [4.2, 5.212, 14.359], [10.352, 9.984, 6.421], [1.806, 2.372, 11.576], [8.9, 8.525, 13.326], [9.738, 0.863, 8.551], [9.378, 3.609, 11.754], [5.798, 6.813, 6.834], [8.733, 5.768, 9.973], [4.536, 1.378, 8.658], [9.944, 0.983, 6.95], [3.575, 8.362, 7.283], [4.951, 3.476, 12.442], [6.461, 5.6, 6.005], [0.786, 2.56, 16.483], [6.073, 9.755, 6.676], [7.568, 8.683, 12.361], [9.519, 5.755, 8.57], [6.605, 8.215, 6.524], [3.15, 3.108, 7.041], [6.627, 10.364, 8.091], [1.504, 2.949, 8.97], [10.481, 7.232, 6.679], [4.685, 1.348, 21.132], [6.618, 1.166, 13.806], [1.182, 8.069, 22.521], [1.18, 9.323, 20.938], [6.018, 7.409, 15.18], [6.431, 5.485, 21.421], [3.207, 2.721, 18.712], [1.185, 6.598, 21.134], [6.431, 4.11, 22.891], [8.179, 9.325, 20.938], [9.932, 5.486, 21.421], [4.684, 2.818, 22.523], [8.208, 1.353, 17.337], [4.459, 4.264, 18.823], [8.054, 6.03, 18.713], [10.102, 5.675, 19.113], [8.182, 6.601, 21.131], [6.508, 0.528, 19.321], [3.104, 1.08, 16.809], [1.185, 4.072, 20.941], [5.567, 1.299, 16.474], [9.704, 5.008, 15.701], [7.532, 0.713, 15.541], [10.416, 9.061, 17.826], [1.406, 1.432, 18.351], [2.934, 1.67, 22.949], [2.932, 4.111, 22.9], [10.032, 7.638, 16.183], [7.831, 2.251, 18.965], [9.927, 1.672, 22.948], [2.934, 6.922, 22.949], [5.911, 2.842, 18.688], [4.61, 9.453, 17.902], [4.641, 1.019, 18.47], [6.76, 3.998, 14.66], [6.432, 9.362, 22.896], [8.183, 1.353, 21.123], [4.682, 6.6, 21.13], [2.849, 0.277, 19.301], [9.93, 0.235, 21.422], [4.767, 8.854, 16.071], [6.431, 6.919, 22.948], [9.932, 6.921, 22.947], [4.688, 9.324, 20.936], [4.679, 4.073, 20.94], [2.932, 0.236, 21.421], [3.008, 5.625, 19.345], [6.807, 9.498, 16.52], [1.181, 1.348, 21.138], [2.647, 5.798, 15.682], [4.684, 8.069, 22.521], [7.379, 6.143, 16.839], [2.932, 9.362, 22.89], [8.182, 2.819, 22.517], [5.917, 5.4, 15.625], [8.318, 4.106, 18.071], [8.182, 4.077, 20.935], [6.437, 1.668, 22.946], [8.181, 8.07, 22.522], [9.931, 4.113, 22.892], [6.434, 0.233, 21.42], [10.376, 2.655, 18.87], [0.572, 0.067, 16.54], [10.264, 4.072, 17.443], [7.904, 7.939, 16.03], [8.84, 6.987, 14.134], [1.182, 2.821, 22.525], [6.264, 5.561, 19.317], [2.933, 5.483, 21.426], [9.927, 9.363, 22.894], [10.38, 0.062, 19.096], [9.32, 1.435, 14.958], [4.25, 10.281, 14.794], [3.279, 7.532, 16.026], [1.444, 5.299, 17.211], [1.292, 1.494, 14.148], [1.119, 7.485, 12.749], [1.388, 6.302, 18.884], [1.445, 8.054, 18.414], [4.407, 4.988, 16.881], [6.594, 2.888, 13.24], [7.083, 9.454, 18.568], [7.798, 1.293, 10.964], [5.841, 10.437, 12.515], [4.705, 4.571, 10.834], [3.197, 8.89, 19.073]]}, "structure_after_r2SCAN": {"cell_angstrom": [10.5, 10.5, 28.0], "elements": "O O O O O O O O O O Si O O Si O Si O Si Si Si O O Si O Si Si O O O O O O O O O Si Si Si Si O O O O Si Si Si Si O O O O O O Si O Si Si Si O Si Si O O O Si O O O O O O O O O Hf O O Hf O O O O Hf Hf O Hf Hf O O O O O O O Hf Hf Hf O O O Hf O O O O Hf O O O O O Hf Hf O O O O Hf O O O Hf Hf O O Hf Hf O O O Hf O Hf O O Hf Hf O Hf O Hf O O O O O O O Li Ga O O Ga Li Li Li Li Li", "tags": "11111101011001100110110011000111111010000000110010101101010001010100000021221212222211112112111112211221111222121222221121212211222221111121221111111111111111", "positions_angstrom": [[10.469, 3.527, 13.016], [2.461, 4.087, 13.34], [10.348, 8.957, 12.662], [0.818, 0.427, 10.32], [9.608, 5.165, 11.201], [7.991, 3.114, 12.045], [4.453, 9.65, 6.813], [8.477, 9.711, 14.609], [8.537, 1.467, 6.364], [8.436, 7.292, 10.338], [1.436, 2.86, 13.059], [7.376, 3.233, 5.051], [0.946, 4.693, 7.053], [4.301, 1.57, 15.707], [6.047, 0.426, 10.762], [6.876, 3.673, 8.974], [5.668, 2.308, 6.576], [7.617, 8.62, 10.75], [0.952, 2.068, 10.26], [7.638, 4.477, 6.092], [7.41, 4.808, 9.97], [7.056, 2.132, 9.352], [7.037, 1.801, 5.836], [3.736, 7.984, 8.872], [0.485, 1.627, 15.556], [10.073, 10.166, 9.58], [4.227, 7.091, 6.465], [0.634, 2.072, 6.644], [2.06, 8.692, 6.946], [1.295, 6.742, 14.515], [4.166, 2.909, 14.832], [4.529, 6.369, 10.841], [8.645, 9.87, 10.314], [9.959, 2.635, 10.587], [8.667, 8.448, 18.187], [10.15, 5.696, 7.076], [10.299, 6.764, 15.148], [1.544, 3.213, 7.382], [5.978, 0.838, 9.223], [6.539, 0.26, 5.459], [0.088, 8.867, 8.778], [5.784, 6.479, 8.441], [7.687, 3.846, 7.59], [4.573, 2.698, 7.702], [4.027, 4.056, 13.709], [5.012, 7.278, 9.674], [0.469, 8.68, 7.196], [9.09, 5.178, 5.951], [6.142, 8.404, 10.148], [5.279, 3.87, 8.616], [4.24, 5.524, 14.415], [10.352, 9.984, 6.421], [1.872, 2.362, 11.571], [8.96, 8.769, 13.342], [9.738, 0.863, 8.551], [9.467, 3.651, 11.764], [5.798, 6.813, 6.834], [8.74, 5.78, 9.978], [4.536, 1.378, 8.658], [9.944, 0.983, 6.95], [3.575, 8.362, 7.283], [5.075, 3.74, 12.529], [6.461, 5.6, 6.005], [0.916, 2.885, 16.532], [6.073, 9.755, 6.676], [7.618, 8.765, 12.378], [9.519, 5.755, 8.57], [6.605, 8.215, 6.524], [3.15, 3.108, 7.041], [6.627, 10.364, 8.091], [1.504, 2.949, 8.97], [10.481, 7.232, 6.679], [4.869, 1.719, 21.218], [6.701, 1.485, 13.904], [1.366, 8.44, 22.608], [1.364, 9.694, 21.024], [6.145, 7.783, 15.227], [6.615, 5.856, 21.507], [3.414, 3.099, 18.787], [1.369, 6.968, 21.22], [6.615, 4.481, 22.977], [8.363, 9.696, 21.025], [10.116, 5.857, 21.507], [4.868, 3.188, 22.609], [8.355, 1.736, 17.379], [4.658, 4.646, 18.905], [8.214, 6.371, 18.768], [10.27, 6.046, 19.192], [8.366, 6.971, 21.217], [6.695, 0.894, 19.4], [3.244, 1.433, 16.916], [1.369, 4.443, 21.028], [5.707, 1.65, 16.554], [9.882, 5.37, 15.793], [7.68, 1.034, 15.593], [10.555, 9.406, 17.918], [1.588, 1.772, 18.437], [3.118, 2.041, 23.035], [3.116, 4.482, 22.986], [10.186, 8.018, 16.224], [8.02, 2.596, 19.032], [10.111, 2.042, 23.035], [3.118, 7.292, 23.035], [6.104, 3.22, 18.752], [4.804, 9.821, 17.993], [4.827, 1.409, 18.564], [6.91, 4.406, 14.653], [6.616, 9.732, 22.983], [8.367, 1.724, 21.209], [4.866, 6.971, 21.216], [3.033, 0.645, 19.388], [10.114, 0.606, 21.508], [4.928, 9.246, 16.16], [6.615, 7.29, 23.034], [10.116, 7.292, 23.033], [4.872, 9.695, 21.022], [4.863, 4.444, 21.026], [3.116, 0.606, 21.507], [3.195, 6.006, 19.426], [6.99, 9.845, 16.606], [1.365, 1.719, 21.224], [2.826, 6.192, 15.833], [4.868, 8.44, 22.607], [7.483, 6.478, 16.898], [3.116, 9.733, 22.976], [8.366, 3.19, 22.604], [6.043, 5.786, 15.631], [8.506, 4.459, 18.15], [8.366, 4.448, 21.022], [6.621, 2.039, 23.032], [8.365, 8.441, 22.608], [10.115, 4.484, 22.979], [6.618, 0.604, 21.507], [10.576, 3.017, 18.948], [0.742, 0.377, 16.624], [10.442, 4.417, 17.516], [8.05, 8.264, 16.093], [8.988, 7.28, 14.208], [1.366, 3.192, 22.612], [6.437, 5.934, 19.402], [3.117, 5.854, 21.512], [10.111, 9.733, 22.98], [10.54, 0.416, 19.178], [9.489, 1.68, 15.016], [4.368, 10.654, 14.878], [3.44, 7.934, 16.131], [1.619, 5.65, 17.322], [1.478, 1.733, 14.232], [1.301, 7.955, 12.926], [1.553, 6.663, 18.999], [1.588, 8.409, 18.499], [4.586, 5.396, 16.958], [6.71, 3.204, 13.32], [7.18, 9.765, 18.667], [7.812, 1.389, 10.98], [5.847, 10.746, 12.607], [4.761, 4.646, 10.858], [3.368, 9.258, 19.134]]}, "run_times": ["melt and quench of 2 cells with the learned potential PET-MAD, 64 runs (158 atoms): 2,067 to 6,569 s each on 4 vCPUs (AMD EPYC, Intel Xeon).", "r²SCAN relaxation, 126 runs (158 atoms): 96 to 869 s each on 16 vCPUs (AMD EPYC, Intel Xeon).", "HSE06 single point, 4 runs (158 atoms): 362 to 880 s each on 16 vCPUs (AMD EPYC, Intel Xeon)."]}